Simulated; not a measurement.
{"step": "SiH3N(CH3)2* → SiH2N(CH3)2* + H*", "covered_by": "F*, 16 in the cell, or 10.1 a nm²", "face": "MnP-type RhSi(011)", "about": "Part of a network of reactions for the thermal atomic layer deposition of RhSi on itself. The slab was cut from the crystal at rev-vdW-DF2's lattice (a = 5.570, b = 3.107, c = 6.393 Å), and is 7.0 Å thick, with its lowest 50% of atoms held and Si outermost. In rev-vdW-DF2 it had the lowest surface energy of 38 endings of 9 low-index faces that aren't polar, each in its smallest cell, at chemical potentials midway between those of the film's equilibria with its two neighbouring solids. In rev-vdW-DF2's tests of this slab with Cl, CO and an adatom, a finer k-mesh than the energies' moved an energy of adsorption by up to 0.02 eV (1.2%), and more held layers by 0.05 eV (3.8%), where the percentages are of those energies' mean size. The film is taken to be this form of the crystal, though it may grow in another, or be amorphous.", "method": "Plane-wave PAW DFT in our DFT code. rev-vdW-DF2 made the structures and vibrations, from starts that learned potentials proposed, and r²SCAN+rVV10, optB88-vdW and RPBE are single points on those structures. optB88-vdW is close kin to rev-vdW-DF2, so their agreement shows little. RPBE has no dispersion, so it binds large fragments too weakly, to the slab and to each other. A star marks what is adsorbed. Energies are electronic, with no zero-point energy unless they say so. PET-MAD ran with D3 dispersion. The slab is Rh48Si48, with its lowest 48 atoms held, in a cell of 1.58 nm² by 25 Å, with a dipole correction. Its k-mesh is 2×2 shifted for structures and 2×2 shifted for energies, which are extrapolated from a Gaussian smearing of 0.2 eV. Each energy had a search for lower electronic states. rev-vdW-DF2's also tested for a magnet, and the other methods have spin only where it found one. In a bond or a structure the slab's atoms are marked (s) and the layer's (l), and z is from the slab's highest atom under the layer alone. Atoms count as bonded within 1.22 times the sum of their covalent radii plus 0.1 Å, and hollows of different stacking aren't told apart. Wavenumbers are with the slab held still, so by the reduced mass the stretch of a bond to one of its atoms is too low, by up to about half where that atom is much the lighter. The layer is held still too, so the stretch of a heavy atom's bond to one of its light atoms can be several times too low. The layer's copies are spectators, and whatever the equation names is added to them. Every structure has that same count, which stay whole on the slab but are arranged anew, and its energy is taken against the layer alone, as its own search arranged it, which needn't be the lowest way. What is added can squeeze the spectators into the rest of a small cell, which can cost more than on a wide face at this coverage. Only a metal atom that is added, bare or in a complex, may bond to spectators, and not if one of its ligands is their like. Any other bond to one counts as another species, and so as another step. Whether such a layer would form, or last at a process's temperature, isn't tested here. Each reactant and product is at its lowest found, in a cell of its own with the whole layer. But SiH3N(CH3)2* was sought by landing the free molecule, so a lower form may lie behind a barrier. A path may pass through such a form, and the values still count from the given one.", "the_layer_alone_in_rev-vdW-DF2": {"copies_by_their_bonds": {"F to 1 Si": 13, "F to 1 Rh and 1 Si": 3}, "it_rebuilds_the_face": "It moves atoms of the slab by up to about 1.8 Å."}, "search": "The learned potential PET-MAD began 18 scans and 40 guesses with the bonds half made, tried tops in 80 further arrangements of the spectators, and refined the lowest. DFT tried 3 of its lowest paths, and a lower one may exist. Moves between sites, of the spectators too, are taken to be faster than the step.", "known_errors": ["Against 15 barriers of small molecules on Ru, Rh, Ir and NiAl, derived from measurements (three are those of functionals that match molecular beams, one of them RPBE), the mean absolute error was 0.41 eV (46% of the mean size) in rev-vdW-DF2, 0.50 (55%) in r²SCAN+rVV10, 0.35 (39%) in optB88-vdW and 0.16 (18%) in RPBE. On average rev-vdW-DF2 put the 7 from the gas 0.56 eV (77%) too low, the 5 splittings on the surface 0.29 eV (31%) too low and the 3 recombinations 0.28 eV (22%) too high. In rev-vdW-DF2, 29 differences between them of over 0.2 eV (0.87 on average) were 58% off, and 86% had the right sign. So rev-vdW-DF2 missed our pass mark (0.2 eV and 25%, with differences under 50% off and 85% right in sign). RPBE met it. Trends between faces are barely tested. No measured case had a halogen, a precursor or a large ligand, or was on Mo or a silicide.", "That check is of clean faces. Among spectators only two values were checked, water's binding among O on Ru and CO's barrier to burning among O on Rh (with 0.44 of a layer, against the measured 0.5), and the mean absolute error was 0.18 eV (20% of the mean size) in rev-vdW-DF2, 0.33 (37%) in r²SCAN+rVV10, 0.18 (21%) in optB88-vdW and 0.27 (30%) in RPBE. These are too few for a pass.", "A lower arrangement may exist. A fragment that is no step's reactant has seldom had such a start.", "Of 161 random states and tops on covered faces, a search twice as long from another seed found one lower by over 0.1 eV for 29 (18%), by 1.12 eV at most, and only a higher one for 25. It found one for 1 of the 2 that had none.", "In 14 random cases with no spin in the narrower cells, VASP's r²SCAN+rVV10 gave the saddles' heights over their two ends within 0.008 eV of this program's on average (1.0% of their mean size), and 0.04 eV at worst."], "outcome": "The top is a saddle that was converged on DFT's forces, with a negative curvature along its mode. DFT relaxations from its two sides gave the structures before and after it. Those could stop at 0.05 eV/Å, so either may be a shelf and no true minimum.", "top_above_the_reactants_eV": {"covered": {"rev-vdW-DF2": 0.17, "r²SCAN+rVV10": 0.19, "optB88-vdW": 0.2, "RPBE": 0.35, "range": "0.18 eV, 79% of their mean size (0.03 eV without RPBE)"}, "clean": {"rev-vdW-DF2": 0.05, "r²SCAN+rVV10": 0.07, "optB88-vdW": 0.07, "RPBE": 0.07}}, "top_above_the_free_molecule_eV": {"covered": {"rev-vdW-DF2": -0.79, "r²SCAN+rVV10": -0.83, "optB88-vdW": -0.85, "RPBE": 0.35, "range": "1.20 eV, 170% of their mean size (0.06 eV without RPBE)", "signs": "differ, but only by RPBE's"}, "clean": {"rev-vdW-DF2": -1.71, "r²SCAN+rVV10": -1.92, "optB88-vdW": -1.63, "RPBE": -0.54}}, "rise_of_the_top_from_the_clean_face_eV": {"rev-vdW-DF2": 0.92, "r²SCAN+rVV10": 1.08, "optB88-vdW": 0.78, "RPBE": 0.9, "range": "0.30 eV, 33% of their mean size (0.30 eV without RPBE)", "signs": "agree"}, "rates": {"about": "By transition-state theory, at kT/h over the highest in free energy of the top and the two sides, with no tunnelling, diffusion or count of equivalent paths. Where two fragments meet, a constant is per site, and is to be multiplied by both coverages. The adsorbate's atoms vibrate harmonically on a rigid slab, with imaginary modes and those under 50 cm⁻¹ raised to that, which understates the entropy of what is loosely bound. They leave out the layer's own vibrations and the entropy of its arrangements. The products apart have no energy here, so no rise to them is counted.", "°C": [200, 300, 400], "forward": {"rev-vdW-DF2_zero_point_change_to_the_top_eV": -0.03, "rev-vdW-DF2_prefactor_over_the_top_at_300_°C_per_s": "3.4e+12", "log10_rate_constant_per_s": {"rev-vdW-DF2": [11.0, 11.3, 11.5], "r²SCAN+rVV10": [10.8, 11.1, 11.3], "optB88-vdW": [10.7, 11.0, 11.3], "RPBE": [9.1, 9.7, 10.2], "range": [1.9, 1.6, 1.3], "range_without_RPBE": [0.3, 0.3, 0.2]}}, "from_the_gas": {"about": "Of an ideal gas that is trapped at every collision, and then either leaves or takes this step, on 15 sites a nm². It assumes a free way to where the path begins, which may be a ready hole in the layer, so the real chance may be orders of magnitude lower.", "collisions_per_site_and_s_at_10_Pa": [9300.0, 8500.0, 7800.0], "log10_chance_per_collision_if_the_way_in_is_free": {"rev-vdW-DF2": [0.0, 0.0, -0.1], "r²SCAN+rVV10": [0.0, 0.0, 0.0], "optB88-vdW": [0.0, 0.0, 0.0], "RPBE": [-9.2, -8.4, -7.8], "range": [9.2, 8.4, 7.8], "range_without_RPBE": [0.0, 0.0, 0.1]}}}, "in_rev-vdW-DF2": {"apart": {"SiH3N(CH3)2*": "H to 1 Rh", "H*": "H to 2 Rh"}, "along_the_path": {"before": {"eV_against_the_top_on_the_structures_mesh": -0.18, "parting_Si10–H12_Å": 1.65, "bonded": "H to 1 Rh"}, "top": {"eV_against_the_top_on_the_structures_mesh": 0.0, "parting_Si10–H12_Å": 1.87, "bonded": "H to 1 Rh"}, "after": {"eV_against_the_top_on_the_structures_mesh": -0.06, "parting_Si10–H12_Å": 2.28, "bonded": "Si to 1 Rh; H to 2 Rh"}}, "at_the_top": {"bonds_to_the_slab_Å": {"H12–Rh(s)": [1.77]}, "own_bonds_Å": {"C1–N5": 1.46, "N5–C6": 1.46, "N5–Si10": 1.7, "Si10–H11": 1.48, "Si10–H12": 1.87, "Si10–H13": 1.47}, "bader_charge_e": 0.46, "bader_charges_e": {"C1": 0.35, "N5": -1.44, "C6": 0.34, "Si10": 2.54}, "work_function_eV": {"the_layer_alone": 6.76, "with_it": 5.72}, "wavenumbers_cm-1": "283i 46 66 90 126 170 187 246 275 319 336 392 488 638 668 713 785 867 995 1042 1076 1127 1159 1274 1326 1402 1423 1429 1437 1444 1470 2204 2279 2929 2933 2981 2984 3053 3058", "to_the_nearest_spectators_Å": ["H13–F(l) 2.42", "H8–F(l) 2.78", "C1–F(l) 2.80"], "structure_Å": "C1 0.00 0.00 2.99; H2 -0.62 0.88 2.79; H3 0.03 -0.17 4.08; H4 -0.46 -0.87 2.52; N5 1.36 0.20 2.51; C6 2.04 1.32 3.16; H7 3.10 1.36 2.88; H8 1.58 2.28 2.88; H9 1.96 1.20 4.25; Si10 2.10 -0.73 1.30; H11 1.32 -1.97 1.10; H12 2.50 -0.42 -0.51; H13 3.55 -0.72 1.54; Rh(s) 1.40 0.28 -1.70; F(l) 5.39 -0.02 0.14; F(l) 0.75 2.95 0.31; F(l) -1.29 0.17 0.51"}}, "notes": ["SiH3N(CH3)2* is bound differently on the clean face (N to 1 Si; Si to 1 Rh and 1 Si; H to 1 Rh), so the two faces' values are of unlike states.", "The two faces' tops are bound in unlike ways, so their difference includes a change of path."], "doubts": ["The barrier to getting through the layer from the gas has no estimate here, and may be what limits this step.", "Some of these results are doubtful; see the notes after them."], "notes_on_the_results": {"doubts": ["SiH3N(CH3)2*, with the layer, moves an atom of the slab by about 1.62 Å, so it doesn't simply lie on the face as that was cut.", "On PET-MAD 26 of 112 starts of SiH3N(CH3)2* broke up, so it may split where it reaches the slab, as most of those starts put it in a ready hole in the layer. Its state is only the lowest that stayed whole.", "In rev-vdW-DF2 1 of 5 starts of SiH3N(CH3)2* on the clean face didn't stay as they were. The lowest of those became SiH2N(CH3)2* + H*, 0.16 eV below the given state, which may be short-lived.", "On PET-MAD 15 of 112 starts of SiH3N(CH3)2* on the clean face broke up, so it may split as it lands. Its state is only the lowest that stayed whole.", "H*, with the layer, moves an atom of the slab by about 1.73 Å, so it doesn't simply lie on the face as that was cut.", "The top, with the layer, moves an atom of the slab by about 1.64 Å, so it doesn't simply lie on the face as that was cut.", "The top is taken against the reactant's rearranged layer too."]}, "run_times": ["a search for a fragment's layers with the learned potential PET-MAD (128 atoms): 7,575 s on 16 vCPUs (AMD EPYC).", "anneals by molecular dynamics, and relaxations with a learned potential, and not DFT (112 atoms): 118 s on one shared H100.", "relaxations with a learned potential, and not DFT (112 atoms): 3 s on one shared H100.", "rev-vdW-DF2 relaxation of a slab in our DFT code, 5 runs (112 atoms): 119 to 319 s each on 16 vCPUs (AMD EPYC).", "rev-vdW-DF2 single point on a slab in our DFT code, with a search for lower electronic states, 6 runs (112 to 125 atoms): 35 to 1,009 s each on 16 vCPUs (AMD EPYC, Intel Xeon).", "a search for a fragment's poses with the learned potential PET-MAD (109 atoms): 950 s on 16 vCPUs (AMD EPYC).", "a search for a step's saddles with the learned potential PET-MAD, 2 runs (109 to 125 atoms): 734 to 2,761 s each on 16 vCPUs (AMD EPYC).", "a search for a fragment's poses among spectators with the learned potential PET-MAD (125 atoms): 2,461 s on 16 vCPUs (AMD EPYC).", "rev-vdW-DF2 search for a saddle and its ends in our DFT code, with the learned potential PET-MAD choosing the steps (125 atoms): 1,703 s on 16 vCPUs (Intel Xeon).", "r²SCAN+rVV10 single point on a slab in our DFT code, with a search for lower electronic states, 3 runs (112 to 125 atoms): 165 to 589 s each on 16 vCPUs (AMD EPYC, Intel Xeon).", "optB88-vdW single point on a slab in our DFT code, with a search for lower electronic states, 3 runs (112 to 125 atoms): 68 to 143 s each on 16 vCPUs (Intel Xeon).", "RPBE single point on a slab in our DFT code, with a search for lower electronic states, 3 runs (112 to 125 atoms): 32 to 101 s each on 16 vCPUs (AMD EPYC, Intel Xeon).", "rev-vdW-DF2 force constants of an adsorbate by finite differences in our DFT code, 3 runs (125 atoms): 1,502 to 2,138 s each on 16 vCPUs (Intel Xeon)."]}